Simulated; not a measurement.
{"formula": "PaICl6", "space_group": "P-1", "property": "relaxed structure and formation energy", "method": {"name": "r²SCAN+rVV10", "program": "dft", "known_error": "On compounds of Pa to Cm in our tests, with or without rVV10, it missed over 50 measured formation enthalpies by 0.07 to 0.08 eV per atom and 147 volumes by 2.2% on average. Its competing phases and elements may have used any of our builds. Put on one zero, their energies agreed within 0.13 meV per atom in nine of ten, but about one magnetic run in fifty ended in another state."}, "notes": ["The values with spin–orbit coupling rest on a further run, with no atom moved. All the others leave it out. With Pa to Cm we haven't tested the coupling's effect on the formation energy against measurement, and it can differ much between functionals and between programs.", "The hull is built from a list of measured and predicted phases of these elements, in the same method. Most of those were relaxed by a learned potential and then loosely by DFT, which in a few left the potential's cell as it was.", "In our tests the cohesive energies of Th to Cm missed by up to 1 eV per atom.", "A label such as Cl1 counts that element's sites, in the structure's order.", "Our list of phases has no other structure of this formula, so none was compared.", "Few compounds of Pa have been made, so a missing competing phase is likelier than usual.", "Protactinium has no stable isotope, so this crystal is radioactive.", "Where empty 5f levels set the gap, that in r²SCAN+rVV10 can be far narrower than a hybrid functional's, and we haven't tested it against measurement.", "With spin–orbit coupling a gap in r²SCAN+rVV10 is usually too narrow, so it needn't be nearer the real one than the gap without."], "values": {"formation_energy_eV_per_atom": -1.649, "energy_above_hull_meV_per_atom": 32, "cohesive_energy_eV_per_atom": 3.67, "band_gap_eV": 1.8, "gap_is_direct": false, "least_direct_gap_eV": 1.82, "density_g_per_cm3": 3.71, "volume_Å3_per_atom": 31.94, "magnetic_order": "none", "formation_energy_with_spin_orbit_eV_per_atom": -1.664, "band_gap_with_spin_orbit_eV": 1.57, "least_direct_gap_with_spin_orbit_eV": 1.6, "dimensions_of_bonding": 1, "is_polar": false, "nearest_neighbours_Å": {"Pa–Cl": 2.5, "I–Cl": 2.56}, "neighbours": {"Pa": "6 Cl (2 at 2.50, 2 at 2.51 and 2 at 2.69 Å) [PaCl₆ octahedron, angles 86 to 94°]", "I": "2 Cl at 2.56 Å (180° apart)", "Cl1": "1 Pa at 2.51 Å", "Cl2": "1 Pa at 2.50 Å", "Cl3": "1 I at 2.56 Å and 1 Pa at 2.69 Å"}, "lowest_mixture_of_other_formulas": [{"formula": "PaCl5", "space_group": "C2/c", "share_of_atoms": 0.75, "formation_energy_eV_per_atom": -2.158, "structure_is_from": "the Materials Project"}, {"formula": "ICl", "space_group": "P2_1/c", "share_of_atoms": 0.25, "formation_energy_eV_per_atom": -0.251, "structure_is_from": "the Materials Project"}], "energy_above_that_mixture_meV_per_atom": 32}, "structure": {"cell": {"a": 6.445, "b": 7.121, "c": 7.023, "alpha": 62.14, "beta": 63.75, "gamma": 78.93}, "sites": [["Pa", "1a", 0, 0, 0], ["I", "1e", 0.5, 0.5, 0], ["Cl", "2i", 0.2134, 0.3447, 0.6963], ["Cl", "2i", 0.2181, 0.9393, 0.2427], ["Cl", "2i", 0.3088, 0.7998, 0.7493]], "relaxed_in": "r²SCAN+rVV10", "before_relaxation": {"source": "a calculated one from the Alexandria database", "space_group": "P-1", "cell": {"a": 7.173, "b": 7.578, "c": 7.631, "alpha": 61.87, "beta": 64.2, "gamma": 73.84}, "sites": [["Pa", "1a", 0, 0, 0], ["I", "1e", 0.5, 0.5, 0], ["Cl", "2i", 0.1598, 0.3234, 0.7334], ["Cl", "2i", 0.1977, 0.948, 0.2251], ["Cl", "2i", 0.3145, 0.8056, 0.7723]]}}, "notes_on_the_results": {"notes": ["DFT reaches this structure both by itself and after a learned potential has taken the relaxation's first steps. No distortion of lower symmetry was looked for, except any that an order of spins or orbitals brings, so the crystal may be unstable against one.", "The strongest bonds, judged by their lengths, form chains, and the shortest contact between those is Cl–Cl at 3.49 Å.", "The formation energy is relative to tetragonal Pa, solid I₂ and Cl₂ molecules.", "No moments survive from a start with parallel spins.", "The band gap is indirect, from Γ to the zone-boundary point k = (0.5, −0.5, 0). The least direct gap lies at Γ. Here k is in the reciprocal axes of the conventional cell."]}, "run_times": {"relaxation_and_ground_state": ["The learned potential PET-MAD, first guess at the structure, which DFT may not use (8 atoms): 18 s on 4 vCPUs (AMD EPYC).", "r²SCAN+rVV10 single point, 3 runs (8 atoms): from 6 s (3×3×3 k-mesh) to 13 s (40 k-points, spin-polarised) on 4 vCPUs (AMD EPYC), summing to 28 s.", "r²SCAN+rVV10 relaxation, 5 runs (8 atoms): from 4 s (3×3×3 k-mesh, 2 steps) to 11 s (3×3×3 k-mesh, 8 steps) on 16 vCPUs, summing to 37 s.", "r²SCAN+rVV10 single point with band energies (8 atoms, 48 k-points, bands at 143 k-points): 6 s on 16 vCPUs (Intel Xeon).", "r²SCAN+rVV10 single point with band energies (8 atoms, 48 k-points, bands at 29 k-points): 8 s on 4 vCPUs (AMD EPYC).", "r²SCAN+rVV10+SOC single point with band energies, 2 runs (8 atoms, 3×3×3 k-mesh): 9 s (bands at 12 k-points) and 10 s (with a search for the band edges over many further k-points) on 16 vCPUs (Intel Xeon).", "Together these used 20 vCPU-minutes."]}}